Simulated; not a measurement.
{"step": "Ir(MeCp)(cod)* + O* → Ir(cyclo[C(CH2)CHCHCHCH])(cod)* + OH*", "abbreviations": {"MeCp": "methylcyclopentadienyl, C6H7", "cod": "1,5-cyclooctadiene, C8H12"}, "face": "Ir(211)", "about": "Part of a network of reactions for the thermal atomic layer deposition of Ir on itself. The slab was cut from the crystal at rev-vdW-DF2's lattice (a = 3.859 Å), and is 8.5 Å thick, with its lowest 50% of atoms held. It has (111) terraces three atoms wide, between (100) steps. In rev-vdW-DF2's tests of this slab with Cl, CO and an adatom, a finer k-mesh than the energies' moved an energy of adsorption by up to 0.008 eV (0.4%), a wider cell (where the site was the same) by 0.009 eV (0.5%), and more held layers by 0.02 eV (1.2%), where the percentages are of those energies' mean size.", "method": "Plane-wave PAW DFT in our DFT code. rev-vdW-DF2 made the structures and vibrations, from starts that learned potentials proposed, and r²SCAN+rVV10, optB88-vdW and RPBE are single points on those structures. optB88-vdW is close kin to rev-vdW-DF2, so their agreement shows little, and RPBE has no dispersion, so it binds large fragments too weakly. A star marks what is adsorbed. Each fragment is alone in its cell on a clean face, where a film that grows is crowded and rough. Energies are electronic, with no zero-point energy unless they say so. The slab is Ir120, with its lowest 60 atoms held, in a cell of 1.82 nm² by 27.5 Å, with a dipole correction. Its k-mesh is 2×2 shifted for structures and 2×2 shifted for energies, which are extrapolated from a Gaussian smearing of 0.2 eV. Each energy had a search for lower electronic states. rev-vdW-DF2's also tested for a magnet, and the other methods have spin only where it found one. Wavenumbers are with the slab held still, so by the reduced mass the stretch of a bond to one of its atoms is too low, by up to about half where that atom is much the lighter. Reactants and products are each at their lowest found, and apart, from runs that aren't among those timed here. For a metal complex that any cycle doses, a whole silane, H2, O2, O3 and N2O, that is only among the forms in which it lands from the gas. Atoms count as bonded within 1.22 times the sum of their covalent radii plus 0.1 Å, and hollows of different stacking aren't told apart.", "search": "The learned potential PET-MAD began 18 scans and 40 guesses with the bonds half made, and refined the lowest, which it also tried at 24 other places. Another learned potential climbed from 32 copies of the lowest tops. DFT tried 3 of the lowest paths, and a lower one may exist. Moves between sites and conformers are taken to be faster than the step. One calculator jumped between all these structures, which is the likely cause of any warning on its trajectory's energy.", "known_errors": ["Against 15 barriers of small molecules on Ru, Rh, Ir and NiAl, derived from measurements (three are those of functionals that match molecular beams, one of them RPBE), the mean absolute error was 0.41 eV (46% of the mean size) in rev-vdW-DF2, 0.50 (55%) in r²SCAN+rVV10, 0.35 (39%) in optB88-vdW and 0.16 (18%) in RPBE. On average rev-vdW-DF2 put the 7 from the gas 0.56 eV (77%) too low, the 5 splittings on the surface 0.29 eV (31%) too low and the 3 recombinations 0.28 eV (22%) too high. In rev-vdW-DF2, 29 differences between them of over 0.2 eV (0.87 on average) were 58% off, and 86% had the right sign. So rev-vdW-DF2 missed our pass mark (0.2 eV and 25%, with differences under 50% off and 85% right in sign). RPBE met it. Trends between faces are barely tested. No measured case had a halogen, a precursor or a large ligand, or was on Mo or a silicide.", "In all 26 whole reactions that were checked against tabulated enthalpies (of metal halides, carbonyls and RuO₄), all four methods put the way from the gaseous precursor to the film too far uphill, by a mean 1.6 to 1.9 eV a molecule (47% to 57% of the mean size). Their spread doesn't show this error, and how it's shared among the steps is unknown.", "A random 162 steps were searched again on PET-MAD alone, about three times as hard and from another seed. In rev-vdW-DF2 its top was over 0.1 eV lower (about 14% of a typical barrier) in 24, and that much higher in 11. Only 10 of the lower ones were converged saddles that lead to the products, and those were at most 0.5 eV lower.", "As a test of the program alone, VASP made r²SCAN+rVV10 single points on the same structures for 1099 steps of smaller fragments without spin. Its barriers differed from our DFT code's by a mean 0.004 eV (0.6% of their mean size), and by at most 0.03."], "outcome": "The top is a saddle that was converged on DFT's forces, with a negative curvature along its mode. DFT relaxations from its two sides gave the structures before and after it. Those could stop at 0.05 eV/Å, so either may be a shelf and no true minimum.", "top_above_the_reactants_eV": {"rev-vdW-DF2": 1.48, "r²SCAN+rVV10": 1.52, "optB88-vdW": 1.56, "RPBE": 1.91, "range": "0.43 eV, 27% of their mean size (0.08 eV without RPBE)"}, "reaction_energy_eV": {"rev-vdW-DF2": -0.72, "r²SCAN+rVV10": -0.89, "optB88-vdW": -0.62, "RPBE": -0.5, "range": "0.39 eV, 57% of their mean size (0.27 eV without RPBE)", "signs": "agree"}, "rates": {"about": "By transition-state theory, at kT/h over the highest in free energy of the top and the two sides, with no tunnelling, diffusion or count of equivalent paths. Where two fragments meet, a constant is per site, and is to be multiplied by both coverages. The adsorbate's atoms vibrate harmonically on a rigid slab, with imaginary modes and those under 50 cm⁻¹ raised to that, which understates the entropy of what is loosely bound.", "°C": [200, 300, 400], "forward": {"rev-vdW-DF2_zero_point_change_to_the_top_eV": -0.12, "rev-vdW-DF2_prefactor_over_the_top_at_300_°C_per_s": "2.8e+12", "log10_rate_constant_per_s": {"rev-vdW-DF2": [-2.0, 0.5, 2.3], "r²SCAN+rVV10": [-2.5, 0.1, 2.0], "optB88-vdW": [-2.9, -0.2, 1.7], "RPBE": [-6.6, -3.3, -0.9], "range": [4.6, 3.8, 3.2], "range_without_RPBE": [0.9, 0.7, 0.6]}}, "backward": {"rev-vdW-DF2_zero_point_change_to_the_top_eV": -0.15, "rev-vdW-DF2_prefactor_over_the_top_at_300_°C_per_s": "3.2e+12", "log10_rate_constant_per_s": {"rev-vdW-DF2": [-9.3, -5.5, -2.8], "r²SCAN+rVV10": [-11.7, -7.4, -4.4], "optB88-vdW": [-9.1, -5.3, -2.6], "RPBE": [-11.6, -7.4, -4.4], "range": [2.6, 2.1, 1.8], "range_without_RPBE": [2.6, 2.1, 1.8]}}}, "in_rev-vdW-DF2": {"apart": {"Ir(MeCp)(cod)*": "Ir to 4 Ir; C to 1 Ir (×6)", "O*": "O to 2 Ir", "Ir(cyclo[C(CH2)CHCHCHCH])(cod)*": "Ir to 5 Ir; C to 1 Ir (×6)", "OH*": "O to 2 Ir"}, "along_the_path": {"before": {"eV_against_the_top_on_the_structures_mesh": -1.27, "parting_C2–H3_Å": 1.1, "forming_H3–O35_Å": 2.53, "bonded": "Ir to 5 Ir; C to 1 Ir (×5); O to 2 Ir"}, "top": {"eV_against_the_top_on_the_structures_mesh": 0.0, "parting_C2–H3_Å": 1.42, "forming_H3–O35_Å": 1.16, "bonded": "Ir to 5 Ir; C to 1 Ir (×5); O to 2 Ir"}, "after": {"eV_against_the_top_on_the_structures_mesh": -1.12, "parting_C2–H3_Å": 2.48, "forming_H3–O35_Å": 0.98, "bonded": "Ir to 5 Ir; C to 1 Ir (×6); O to 2 Ir"}}, "at_the_top": {"bonds_to_the_slab_Å": {"Ir1–Ir(s)": [2.7, 2.72, 2.74, 2.76, 2.86], "C6–Ir(s)": [2.4], "C9–Ir(s)": [2.23], "C11–Ir(s)": [2.05], "C13–Ir(s)": [2.18], "C25–Ir(s)": [2.13], "O35–Ir(s)": [2.02, 2.06]}, "own_bonds_Å": {"C2–C6": 1.44, "Ir1–C7": 2.15, "C6–C7": 1.53, "C7–C9": 1.51, "C9–C11": 1.49, "C6–C13": 1.52, "C11–C13": 1.5, "Ir1–C15": 2.21, "Ir1–C17": 2.21, "C15–C17": 1.42, "C17–C19": 1.51, "C19–C22": 1.54, "C22–C25": 1.51, "Ir1–C27": 2.23, "C25–C27": 1.49, "C27–C29": 1.53, "C15–C32": 1.52, "C29–C32": 1.54, "H3–O35": 1.16}, "bader_charge_e": -0.67, "bader_charges_e": {"Ir1": 0.31, "C2": -0.15, "C6": -0.06, "C7": -0.08, "C9": -0.1, "C11": -0.11, "C13": -0.07, "C15": -0.08, "C17": -0.1, "C19": 0.03, "C22": 0.04, "C25": -0.1, "C27": -0.08, "C29": 0.04, "C32": 0.05, "O35": -0.87}, "work_function_eV": {"clean": 5.53, "with_it": 4.53}, "d_band_centre_of_the_bonded_atoms_when_clean_eV": -2.08, "largest_move_of_a_slab_atom_Å": 0.2, "wavenumbers_cm-1": "1278i 70 80 104 120 129 137 157 174 183 190 210 226 242 268 279 288 296 327 347 363 383 419 446 461 495 532 544 561 581 612 630 633 656 686 712 758 772 788 816 839 849 856 865 894 907 915 924 952 963 971 975 985 1001 1015 1016 1028 1041 1063 1085 1112 1136 1147 1153 1168 1177 1201 1210 1213 1215 1222 1248 1259 1267 1285 1294 1311 1322 1326 1329 1344 1391 1412 1423 1433 1443 1452 2699 2809 2853 2886 2903 2908 2917 2925 2928 2952 2956 2961 2965 2978 3003 3017 3018 3054", "structure_Å": "Ir1 0.00 0.00 0.99; C2 2.86 -2.75 2.44; H3 4.07 -2.13 2.01; H4 2.76 -2.13 3.34; H5 3.35 -3.72 2.58; C6 1.77 -2.71 1.51; C7 0.58 -1.85 1.93; H8 0.74 -1.56 2.98; C9 -0.63 -2.74 1.81; H10 -1.37 -2.66 2.61; C11 -0.17 -4.13 1.56; H12 -0.33 -4.87 2.36; C13 1.22 -4.03 1.00; H14 1.86 -4.89 1.27; C15 1.03 0.91 2.72; H16 2.10 0.69 2.59; C17 0.49 1.95 1.92; H18 1.25 2.42 1.26; C19 -0.56 2.96 2.29; H20 -0.11 3.64 3.04; H21 -0.71 3.59 1.39; C22 -1.94 2.49 2.77; H23 -2.68 3.28 2.53; H24 -1.95 2.41 3.88; C25 -2.41 1.16 2.21; H26 -3.47 0.99 2.46; C27 -1.55 0.00 2.59; H28 -2.17 -0.90 2.44; C29 -0.93 -0.06 3.99; H30 -0.84 -1.11 4.28; H31 -1.65 0.38 4.71; C32 0.44 0.62 4.09; H33 0.37 1.58 4.64; H34 1.14 0.00 4.67; O35 5.08 -1.81 1.55; Ir(s) 0.41 -1.36 -1.35; Ir(s) -0.13 1.31 -1.36; Ir(s) 2.31 0.38 -0.65; Ir(s) -2.40 0.91 0.09; Ir(s) -1.78 -1.91 0.09; Ir(s) 2.82 -2.27 -0.62; Ir(s) -1.39 -4.58 -0.02; Ir(s) 0.98 -4.08 -1.16; Ir(s) 4.72 -0.49 0.07; Ir(s) 5.31 -3.19 0.04"}}, "notes": ["Whatever has over nine atoms other than H is in a wider cell than the rest. Each energy is taken against its own cell's clean slab."], "doubts": ["Some of these results are doubtful; see the notes after them."], "notes_on_the_results": {"doubts": ["Ir(MeCp)(cod)* has a ring that lies on the slab, and holds its Ir by only one carbon, so it's well on the way to splitting.", "Ir(cyclo[C(CH2)CHCHCHCH])(cod)* has a ring that lies on the slab, and holds its Ir by only one carbon, so it's well on the way to splitting."]}, "run_times": ["a search for a fragment's poses with the learned potential PET-MAD (154 atoms): 2,899 s on 16 vCPUs (Intel Xeon).", "a search for a step's saddles with the learned potential PET-MAD (155 atoms): 1,233 s on 16 vCPUs (AMD EPYC).", "rev-vdW-DF2 search for a saddle and its ends in our DFT code, with the learned potential PET-MAD choosing the steps, 2 runs (155 atoms): 2,029 to 3,621 s each on 16 vCPUs (AMD EPYC).", "rev-vdW-DF2 relaxation of a slab in our DFT code (120 atoms): 117 s on 16 vCPUs (AMD EPYC).", "rev-vdW-DF2 single point on a slab in our DFT code, with a search for lower electronic states, 3 runs (120 to 155 atoms): 104 to 1,635 s each on 16 vCPUs (AMD EPYC, Intel Xeon).", "r²SCAN+rVV10 single point on a slab in our DFT code, with a search for lower electronic states, 2 runs (120 to 155 atoms): 311 to 338 s each on 16 vCPUs (AMD EPYC).", "optB88-vdW single point on a slab in our DFT code, with a search for lower electronic states, 2 runs (120 to 155 atoms): 112 to 120 s each on 16 vCPUs (AMD EPYC).", "RPBE single point on a slab in our DFT code, with a search for lower electronic states, 2 runs (120 to 155 atoms): 76 to 259 s each on 16 vCPUs (AMD EPYC, Intel Xeon).", "searches for saddles and their ends with a learned potential, and not DFT (155 atoms): 28 s on one shared H100.", "rev-vdW-DF2 force constants of an adsorbate by finite differences in our DFT code, 6 runs (155 atoms): 2,028 to 3,172 s each on 16 vCPUs (AMD EPYC, Intel Xeon)."]}